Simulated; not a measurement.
{"formula": "UI2Br4", "space_group": "P-1", "property": "spin–orbit splittings at the band edges", "method": {"name": "r²SCAN with spin–orbit coupling", "program": "dft", "known_error": "In our tests on 11 semiconductors with no atom heavier than tellurium, r²SCAN's split-off energies were typically 5% under the measured ones (in Carrier and Wei, arXiv:cond-mat/0403409), while its gaps are usually too narrow, and its spin splittings have had only one test against measurement (Sakano et al., arXiv:1205.3005)."}, "notes": ["The bands, and so the gap, were made self-consistent with spin–orbit coupling, with no atom moved.", "The crystal has an inversion, which with time reversal keeps every level twofold, so no band's spins are split.", "Coordinates of k are in the reciprocal axes of the conventional cell.", "The remaining notes are on the crystal's structure and ground state.", "The ground state's two gaps alone don't show whether spin–orbit coupling has inverted the bands.", "Where empty 5f levels set the gap, that in r²SCAN+rVV10 can be far narrower than a hybrid functional's, and we haven't tested it against measurement.", "With spin–orbit coupling a gap in r²SCAN+rVV10 is usually too narrow, unless the bands are inverted, so it needn't be nearer the real one than the gap without."], "caution": "Some of these results are doubtful; see the notes after them.", "values": {"r²SCAN_gap_without_the_coupling_eV": 0.71, "r²SCAN_gap_with_the_coupling_eV": 0.47, "valence_top_at": "near k = (0.6, 0.29, 0.52)", "conduction_bottom_at": "zone-boundary point k = (0, 0, 0.5)", "valence_spin_splitting_meV": 0, "valence_spin_splitting_coefficient_α_eV_Å": 0, "conduction_spin_splitting_meV": 0, "conduction_spin_splitting_coefficient_α_eV_Å": 0}, "structure": {"cell": {"a": 7.031, "b": 6.691, "c": 7.595, "alpha": 90.27, "beta": 61.6, "gamma": 60.48}, "sites": [["U", "1a", 0, 0, 0], ["I", "2i", 0.1516, 0.104, 0.2574], ["Br", "2i", 0.1666, 0.2269, 0.7524], ["Br", "2i", 0.4657, 0.5953, 0.7643]], "relaxed_in": "r²SCAN+rVV10", "starting_structure": "a guess, made by putting other elements into another crystal's structure, and relaxing or resizing it with learned potentials"}, "ground_state": {"method": "r²SCAN+rVV10", "program": "dft", "energy_above_hull_meV_per_atom": 99, "magnetic_order": "none"}, "notes_on_the_results": {"notes": ["In so narrow a gap the coupling may have inverted the bands, which this calculation doesn't check.", "Without the coupling, the conduction edge at the zone-boundary point k = (0.5, 0, 0) has three levels within 355 meV. With it, the second pair of levels there lies 437 meV higher than the first, and the third 565 meV higher. The closest fit to one threefold level has a split-off energy of 398 meV. That doesn't count as a value, since they may be unrelated f levels of U.", "Without the coupling, the valence edge isn't a threefold level that lies clear of the other bands, so it gets no split-off energy.", "The remaining notes are on the crystal's structure and ground state.", "The crystal's relaxation moved far from the starting structure."]}, "run_times": {"this_property": ["r²SCAN single point, 2 runs (7 atoms): 12 s (48 k-points) and 29 s (168 k-points) on 4 vCPUs (Intel Xeon).", "r²SCAN single point with band energies (7 atoms, 90 k-points, bands at 260 k-points): 19 s on 16 vCPUs (Intel Xeon).", "r²SCAN single point with band energies, 2 runs (7 atoms, 90 k-points): 23 s (bands at 30 k-points) and 29 s (bands at 54 k-points) on 4 vCPUs (Intel Xeon).", "r²SCAN+SOC single point with band energies (7 atoms, 60 k-points, with a search for the band edges over many further k-points): 14 s on 16 vCPUs (Intel Xeon).", "Together these used 15 vCPU-minutes."]}}